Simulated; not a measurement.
{"formula": "BaLa2Se4", "space_group": "Cmcm", "property": "lattice thermal conductivity", "of": {"temperature_K": 600}, "method": {"name": "the phonons' Boltzmann equation with three-phonon, four-phonon and isotope scattering, and wave-like tunnelling between branches, on forces from r²SCAN+rVV10", "program": "The DFT code, phono3py 4.13 and FourPhonon 1.3, with our own scripts for the force constants", "known_error": "In our test of r²SCAN near 300 K on 7 crystals with such strongly damped phonons, it was typically a factor of 1.4 from the measured value, and mostly too low."}, "notes": ["The crystal is taken as perfectly ordered, and any mixing of its elements on one kind of site, as in a solid solution, would usually lower the conductivity, and greatly if their masses differ widely.", "The conductivity is a mean over directions, for the perfect lattice as it is at 0 K, whether or not that survives to this temperature.", "The force constants were fitted to the forces in 100 randomly displaced supercells, with Born charges found by perturbation theory with r²SCAN.", "The strongest bonds set the cubic forces' share, which says little of a loosely held atom.", "The carriers' medians are weighted by the heat that each mode carries, and that of the free path needn't be the product of the other two. These medians follow whichever modes still carry the heat, so more scattering can raise them.", "Branches are counted from the lowest at each wavevector.", "The phonons' mesh has 650 wavevectors, and a listed mode's share of the heat is that of all its equivalent wavevectors together. The modes nearest Γ also stand for the longer waves that the mesh misses, so their shares, and those of the lowest frequencies, depend on the mesh. The four-phonon rates are sampled at random, so the lifetime and share of a mode that is scattered mostly that way can be far off.", "Tunnelling between branches is in the conductivity, and is left out of the shares of the heat and of the medians.", "An element's sites are numbered in the order in which the structure lists them.", "Wavevectors q are in the reciprocal axes of the conventional cell.", "The remaining notes are on the crystal's structure and ground state.", "The gap in r²SCAN+rVV10 is typically 20 to 30% too narrow, by our tests."], "caution": "Some of these results are doubtful; see the notes after them.", "values": {"conductivity_W_per_m_K": 0.7, "conductivity_by_axis_W_per_m_K": {"a": 0.82, "b": 0.7, "c": 0.59}, "isotopically_pure_conductivity_W_per_m_K": 0.7, "conductivity_in_100_nm_grains_W_per_m_K": 0.64, "conductivity_by_axis_within_one_100_nm_grain_W_per_m_K": {"a": 0.76, "b": 0.61, "c": 0.55}, "frequency_below_which_heat_is_carried_in_100_nm_grains_cm-1": {"50%": 59, "90%": 156}, "percent_of_heat_by_the_lowest_three_branches_in_100_nm_grains": 24, "lattice_thermal_diffusivity_mm2_per_s": 0.55, "isochoric_heat_capacity_MJ_per_m3_K": 1.27, "heat_carriers": {"median_free_path_nm": 2.9, "median_speed_km_per_s": 1.6, "median_lifetime_ps": 2.0, "percent_of_heat_capacity_that_carries_half_the_heat": 3.4}, "frequency_below_which_heat_is_carried_cm-1": {"50%": 52, "90%": 150}, "percent_of_heat_by_frequency_cm-1": {"0 to 20": 21, "20 to 40": 20, "40 to 60": 15, "60 to 80": 14, "80 to 100": 10, "100 to 120": 6, "120 to 140": 2, "140 to 160": 4, "160 to 180": 5, "over 180": 3}, "percent_of_heat_by_branch": {"1": 7, "2": 12, "3": 6, "4": 18, "5": 4, "6": 3, "7 to 42": 49}, "modes_that_carry_the_most_heat": [{"branch": 4, "at": "q = (0, 1/5, 0)", "equivalent_wavevectors": 2, "frequency_cm-1": 17, "speed_km_per_s": 3.7, "lifetime_ps": 42, "percent_of_heat": 5.4}, {"branch": 4, "at": "q = (1/13, 0, 0)", "equivalent_wavevectors": 2, "frequency_cm-1": 24, "speed_km_per_s": 4.0, "lifetime_ps": 14, "percent_of_heat": 2.9}, {"branch": 2, "at": "q = (1/13, 1/5, 0)", "equivalent_wavevectors": 4, "frequency_cm-1": 16, "speed_km_per_s": 2.0, "lifetime_ps": 28, "percent_of_heat": 2.4}, {"branch": 4, "at": "q = (1/13, 1/5, 0)", "equivalent_wavevectors": 4, "frequency_cm-1": 31, "speed_km_per_s": 3.9, "lifetime_ps": 5.5, "percent_of_heat": 1.7}, {"branch": 1, "at": "q = (0, 1/5, 1/5)", "equivalent_wavevectors": 4, "frequency_cm-1": 11, "speed_km_per_s": 1.5, "lifetime_ps": 35, "percent_of_heat": 1.4}, {"branch": 3, "at": "q = (0, 0, 1/5)", "equivalent_wavevectors": 2, "frequency_cm-1": 16, "speed_km_per_s": 3.4, "lifetime_ps": 11, "percent_of_heat": 1.3}, {"branch": 2, "at": "q = (0, 1/5, 0)", "equivalent_wavevectors": 2, "frequency_cm-1": 11, "speed_km_per_s": 2.4, "lifetime_ps": 23, "percent_of_heat": 1.2}, {"branch": 1, "at": "q = (0, 0, 1/5)", "equivalent_wavevectors": 2, "frequency_cm-1": 8, "speed_km_per_s": 1.8, "lifetime_ps": 39, "percent_of_heat": 1.2}], "heat_capacity_weighted_anharmonic_linewidth_percent_of_frequency": 7.2, "that_linewidth_without_four_phonon_scattering_percent": 3.3, "cubic_forces_at_classical_thermal_displacements_percent_of_harmonic": 29, "four_phonon_percent_of_heat_carrying_phonons_scattering": 30, "tunnelling_percent_of_conductivity": 30}, "structure": {"cell": {"a": 4.364, "b": 14.355, "c": 14.494}, "sites": [["Ba", "4c", 0, 0.1124, 0.25], ["La", "8f", 0, 0.3661, 0.0686], ["Se", "4a", 0, 0, 0], ["Se", "4c", 0, 0.4511, 0.25], ["Se", "8f", 0, 0.2688, 0.616]], "relaxed_in": "r²SCAN+rVV10", "starting_structure": "a calculated one from the Alexandria database"}, "ground_state": {"method": "r²SCAN+rVV10", "program": "dft", "energy_above_hull_meV_per_atom": 39, "magnetic_order": "none"}, "notes_on_the_results": {"notes": ["The conductivity would be 51% higher without four-phonon scattering, and 1% lower in the relaxation-time approximation.", "Our own correction for the longest sound waves, which phono3py's mesh samples poorly, gives 7% of the conductivity.", "The grains' walls are taken to scatter every phonon. The conductivity in grains includes 0.21 W/(m K) of tunnelling, which was calculated again with the walls' scattering added to the modes' widths. The values by axis within one grain include tunnelling.", "Tunnelling isn't calculated again for the mean values without four-phonon scattering and with one isotope of each element, but is held at 0.21 W/(m K).", "By the fitted force constants, the lowest optical mode at Γ is 9 cm⁻¹, with 55% of its kinetic energy on Se (38% on Se1 and 16% on Se3), 26% on La and 19% on Ba; and the lowest mode of the waves that double the cell, at q = (0, 0, 1/2), is 18 cm⁻¹, moving the atoms mostly along b, with 47% of its kinetic energy on Se (21% on Se3 and 19% on Se1), 39% on La and 14% on Ba. Under 40 cm⁻¹ the fit can be off by tens of cm⁻¹, and can hide a weak instability. A mode can be low because its atoms are heavy, so these shares needn't show which atom is held most loosely.", "At 600 K its phonons are strongly damped. Heat then also shifts their frequencies, which is left out, and can change the value by a third or more.", "In its harmonic spectrum, by frozen waves, a mode at Γ or on the zone's boundary is too soft, beside the calculation's noise, to be sure of its frequency or that it's real.", "The remaining notes are on the crystal's structure and ground state.", "The crystal lies 39 meV per atom above another structure of this formula, one from the Materials Project in space group I-42d."]}, "run_times": {"this_property": ["Drawing of randomly displaced supercells: 1 s on 4 vCPUs (AMD EPYC).", "r²SCAN+rVV10 single point, 104 runs: from 7 s (42 atoms, 4 k-points) to 2.4 min (70 atoms, 12 k-points) on 16 vCPUs, summing to 61 min.", "r²SCAN DFPT permittivity and Born charges with their ground state (14 atoms, 40 k-points, further k-points of its own for the field's response): 59 s on 16 vCPUs (Intel Xeon).", "phono3py and FourPhonon, phonon Boltzmann transport with three-phonon scattering and randomly sampled four-phonon processes, after a fit of force constants to given forces (14 atoms, 650 three-phonon q-points): 3.4 min on 16 vCPUs (Intel Xeon).", "Together these used 17 vCPU-hours."]}}